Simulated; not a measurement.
{"formula": "ZrCl3", "space_group": "C2/m", "property": "refractive index and optical absorption", "method": {"name": "r²SCAN+rVV10 by independent particles, moved to HSE06's gap, without excitons, local fields, phonons or spin–orbit coupling", "program": "dft", "known_error": "In our tests on 54 crystals with direct gaps over 1.2 eV, it missed the refractive index measured below the gap by 3% on average, while Abbe numbers were about a quarter too high, and absorption near the edge was often only half the measured."}, "notes": ["The onsets share the error of HSE06's gap. In our tests on 150 semiconductors to which it gave 1 to 4 eV, HSE06 missed the measured gap by 0.3 eV on average, and was up to about 1 eV too narrow in ionic ones.", "Coordinates of k are in the reciprocal axes of the conventional cell."], "caution": "Some of these results are doubtful; see the notes after them.", "structure": {"cell": {"a": 6.303, "b": 10.613, "c": 6.071, "beta": 90.25}, "sites": [["Zr", "4g", 0, 0.1426, 0], ["Cl", "4i", 0.1731, 0, 0.7286], ["Cl", "8j", 0.1783, 0.3266, 0.7655]], "relaxed_in": "r²SCAN+rVV10", "starting_structure": "a calculated one from the Materials Project"}, "values": {"refractive_index_at_long_wavelengths": 2.13, "electronic_permittivity": 4.54, "refractive_index_at_589_nm": 2.39, "refractive_index_at_589_nm_by_polarisation": {"at 22° from c": 1.99, "at 22° from a": 2.14, "along b": 2.92}, "birefringence_at_long_wavelengths": 0.464, "birefringence_at_589_nm": 0.928, "abbe_number": null, "onset_of_direct_absorption_at_1_per_μm_eV": 1.47, "onset_above_band_gap_eV": 0.19, "onset_of_direct_absorption_at_10_per_μm_eV": 3.36, "direct_absorption_at_589_nm_per_μm": 3.3, "efficiency_of_an_ideal_solar_cell_0.5_μm_thick_by_direct_absorption_percent": 20.5}, "ground_state": {"method": "r²SCAN+rVV10", "program": "dft", "energy_above_hull_meV_per_atom": 4, "magnetic_order": "none", "kind_of_order_is_decided_in_this_method": false}, "notes_on_the_results": {"notes": ["Every transition is moved up by 0.74 eV, which makes the least direct gap 1.47 eV, as in HSE06. The band gap in HSE06 is 1.27 eV, and without phonons nothing is absorbed between the two.", "The transition across r²SCAN+rVV10's least direct gap, at a point near k = (0.51, 0.39, −0.15), is weak: its Kane energy 2|p|²/m is 0.04 eV, as a mean over polarisations. The first transition at that point whose mean Kane energy is 1 eV or more lies 2.24 eV higher.", "The polarisations' onsets lie close together: their spread, from where one reaches 1 per μm to where all do, is 0.04 eV.", "Up to 8 eV, the mean ε₂, smoothed by 0.1 eV, has peaks of 1.4 at 1.6 eV, 0.93 at 2.2 eV, 6.9 at 3.7 eV and 3.3 at 5.7 eV.", "Light of 589 nm lies above the direct gap, so the index there is the real part of a complex one, which we haven't tested and which can change fast with the wavelength. The mean index rises by 0.0569 from 656 to 486 nm, for an Abbe number of 24.4, which doesn't count, since the crystal absorbs at or near those wavelengths.", "Sunlight (AM1.5G) offers 36.7 mA/cm² above the band gap of 1.27 eV, of which a film 500 nm thick on a mirror, with no reflection at its front, absorbs 23.2 by direct transitions. With only the radiative loss of a perfect absorber with that gap, a film's efficiency would be 20.5%. That is as uncertain as the absorption near the edge.", "The shift exceeds the gap that it corrects, so the strength of the absorption near the edge is uncertain. Local fields would lower the index and the absorption most for light polarised perpendicular to its layers. In our tests on four layered semiconductors, that index less the one within the layers was 0.2 to 0.6 too high, so a large birefringence may be half the real one, and a small one many times too small or of the wrong sign.", "The remaining notes are on the crystal's structure and ground state.", "The crystal's relaxation began in space group P-31m with 8 atoms in the primitive cell, and didn't keep that symmetry.", "A rougher run with a net moment of 1 μB held in the primitive cell lay 6.8 meV per atom lower, so a state with moments probably lies lower.", "At its size, the gap in r²SCAN+rVV10 is typically 20 to 40% too narrow, by our tests, and can be under half the real one."]}, "run_times": {"this_property": ["HSE06 single point with band energies (8 atoms, 81 k-points, bands at 7 k-points): 27 s on 16 vCPUs (AMD EPYC).", "r²SCAN+rVV10 single point with independent-particle optics, 2 runs (8 atoms, 180 k-points): 22 s (1 k-point for the optics, 23 empty bands) and 8.3 min (48 empty bands, k·p interpolation between the k-points) on 4 vCPUs (AMD EPYC).", "Together these used 42 vCPU-minutes."]}}